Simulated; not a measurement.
{"formula": "NiMnSe3", "space_group": "R-3", "property": "a calculation that gave no result", "of": {"calculation": "magnetocrystalline anisotropy", "settings": {"functional": "r2SCAN", "self-consistent": false}}, "method": {"name": "magnetocrystalline anisotropy, for the crystal as relaxed in r²SCAN", "program": "dft"}, "notes": ["The remaining notes are on the crystal's structure and ground state.", "Without a U, r²SCAN can turn an insulating sulfide or selenide with moments into a metal, as r²SCAN did GaV₄S₈ in our tests, though most such metals had no gap in HSE06 either.", "r²SCAN can give a metal moments that are too large, or that the real one lacks, and can choose the wrong order."], "caution": "The crystal's structure or ground state is in some doubt; see the notes after the results.", "structure": {"cell": {"a": 6.288, "c": 16.64}, "sites": [["Ni", "6c", 0, 0, 0.1539], ["Mn", "6c", 0, 0, 0.3432], ["Se", "18f", 0.0014, 0.3128, 0.7518]], "relaxed_in": "r²SCAN", "starting_structure": "a calculated one from the Alexandria database"}, "ground_state": {"method": "r²SCAN", "program": "dft", "energy_above_hull_meV_per_atom": 82, "magnetic_order": "ferrimagnetic", "kind_of_order_is_decided_in_this_method": false}, "notes_on_the_results": {"notes": ["The anisotropy is not settled, since the spins' response to spin–orbit coupling comes out unstable. An unstable response may be the method's fault, or the calculated collinear order may be no minimum.", "The remaining notes are on the crystal's structure and ground state.", "The magnetic order is undecided, since the lowest states are too close to rank with confidence.", "In its magnetic order, a distortion shifts atoms by up to 0.03 Å, which is averaged out in the structure that is given."]}, "run_times": {"this_calculation": ["r²SCAN single point with force-theorem magnetic anisotropy, stopped by an error, 3 runs (10 atoms, 6×6×6 k-mesh, spin-polarised): 54 to 88 s each on 16 vCPUs (AMD EPYC), summing to 3.3 min."]}}